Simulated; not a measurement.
{"formula": "C30H22Co2N4O10", "space_group": "P-1", "property": "magnetic ground state among collinear orders", "method": {"name": "r²SCAN+rVV10", "program": "dft", "known_error": "On insulators without a U in our tests, it told rightly whether a magnet has a net moment or is an antiferromagnet in 124 of 135, missed measured ordered moments by 0.4 μB on average, and gave an order to 9 of 22 that really have none. Its competing phases and elements may have used any of our builds. Put on one zero, their energies agreed within 0.13 meV per atom in nine of ten, but about one magnetic run in fifty ended in another state."}, "notes": ["The moments are spins alone, and a site's is that within a sphere whose radius is about 0.4 of its atom's shortest bond.", "A label such as N1 counts that element's sites, in the structure's order.", "Without a U, the gap in r²SCAN+rVV10 of a compound with moments on an open d shell can be several times too narrow."], "caution": "Some of these results are doubtful; see the notes after them.", "values": {"magnetic_order": "antiferromagnetic", "kind_of_order_is_decided_in_this_method": true, "net_moment_μB_per_formula_unit": 0.0, "site_moments_μB": {"N1": [0.04, -0.04], "N2": [0.03, -0.03], "Co": [2.55, -2.55], "O1": [0.03, -0.03], "O3": [0.03, -0.03]}, "list_of_orders": [{"order": "spins opposed in all of the Co–Co pairs at 5.26 Å, none at 6.91 Å, none at 7.38 Å and none at 8.15 Å", "energy_meV_per_magnetic_atom": -0.6}, {"order": "the ground state's order (spins opposed in all of the Co–Co pairs at 5.26 Å, all at 6.91 Å, none at 7.38 Å and all at 8.15 Å)", "energy_meV_per_magnetic_atom": -0.6}, {"order": "spins opposed in all of the Co–Co pairs at 5.26 Å, all at 6.91 Å, all at 7.38 Å and all at 8.15 Å", "energy_meV_per_magnetic_atom": -0.5}, {"order": "spins opposed in all of the Co–Co pairs at 5.26 Å, none at 6.91 Å, all at 7.38 Å and none at 8.15 Å", "energy_meV_per_magnetic_atom": -0.5}, {"order": "parallel spins", "energy_meV_per_magnetic_atom": 0}]}, "structure": {"cell": {"a": 7.38, "b": 8.815, "c": 10.623, "alpha": 79.4, "beta": 74.11, "gamma": 76.17}, "sites": [["N", "2i", 0.1324, 0.4488, 0.1939], ["N", "2i", 0.2794, 0.691, 0.0766], ["H", "2i", -0.0034, 0.0983, 0.2671], ["H", "2i", 0.0124, 0.3284, 0.3705], ["H", "2i", 0.1016, 0.1108, 0.0218], ["H", "2i", 0.1663, 1.0077, 0.4938], ["H", "2i", 0.2384, 0.4217, 0.4726], ["H", "2i", 0.2458, 0.3334, 0.8912], ["H", "2i", 0.3298, 0.9027, 0.0968], ["H", "2i", 0.3626, 0.5321, 0.7969], ["H", "2i", 0.4141, 0.5131, 0.4011], ["H", "2i", 0.445, 0.9788, 0.8533], ["H", "2i", 0.4721, 0.7827, 0.7021], ["Co", "2i", 0.1661, 0.6413, 0.2723], ["C", "2i", 0.0545, 0.1975, 0.2076], ["C", "2i", 0.0633, 0.3241, 0.2648], ["C", "2i", 0.116, 0.2028, 0.0712], ["C", "2i", 0.1754, 0.2061, 0.6495], ["C", "2i", 0.194, 0.3289, -0.0026], ["C", "2i", 0.2024, 0.4496, 0.0627], ["C", "2i", 0.2825, 0.5888, 0.9956], ["C", "2i", 0.3125, 1.0059, 0.4969], ["C", "2i", 0.3384, 0.826, 0.0256], ["C", "2i", 0.3484, 0.1054, 0.5709], ["C", "2i", 0.3549, 0.6178, 0.8601], ["C", "2i", 0.4039, 0.8661, 0.8912], ["C", "2i", 0.4156, 0.7585, 0.8075], ["C", "2i", 0.4164, 0.7877, 0.3554], ["C", "2i", 0.4611, 0.9004, 0.4267], ["O", "2i", 0.0989, 0.3379, 0.5929], ["O", "2i", 0.0949, 0.1523, 0.7621], ["O", "2i", 0.2455, 0.8111, 0.3417], ["O", "2i", 0.3154, 0.467, 0.3873], ["O", "2i", 0.4511, 0.3246, 0.6828]], "relaxed_in": "r²SCAN+rVV10", "starting_structure": "a measured one from the Crystallography Open Database"}, "ground_state": {"method": "r²SCAN+rVV10", "program": "dft", "energy_above_hull_meV_per_atom": 189}, "notes_on_the_results": {"notes": ["By their coarse meshes of k-points, the list's energies can be several meV off.", "The lowest orders that were compared lie within 1 meV per magnetic atom of each other, so in this method the crystal would order only below about 10 K, if at all, unless other pairs of spins couple more strongly.", "Spins are opposed in all of the Co–Co pairs at 5.26 Å and in all at 6.91 Å. The spins form alternating (001) layers, 4.6 to 5.5 Å apart.", "This is the lowest state found from 17 collinear starts. The list's distances and energies, per Co, are from rougher runs with fewer k-points, on the structure relaxed from parallel spins. With the full k-points, and relaxed only where that promised a gain, this state lies 0.6 meV per Co below parallel spins. Relaxing this order promised next to no gain, so its structure is the one to which the parallel start relaxed. The list leaves out further states, from −0.4 up."]}}